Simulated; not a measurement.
{"formula": "Tm6SeO12", "space_group": "R-3", "property": "effective masses", "method": {"name": "r²SCAN without spin–orbit coupling or phonons, as the bare bands' conductivity masses, averaged over each edge's carriers at 300 K", "program": "Our DFT code and BoltzTraP2 26.3.1"}, "notes": ["A carrier's mass is the harmonic mean over directions.", "The distance to the next band is the least at one k-point, among the states within 0.1 eV of the edge.", "Real 4f levels, which are left out, can lie within the gap, and then take the place of a band edge.", "Coordinates of k are in the reciprocal axes of the conventional cell.", "The remaining notes are on the crystal's structure and ground state.", "Tm is calculated as trivalent, with its 4f electrons held in the core, so their moment and levels are left out. Its PAW file is pslibrary's, regenerated with an added f projector that was set by agreement with VASP.", "Tm's empty 4f level may really lie below the conduction band, and narrow the gap.", "The gap in r²SCAN is usually too narrow, unless a real 4f level lies inside it."], "caution": "Some of these results are doubtful; see the notes after them.", "structure": {"cell": {"a": 9.496, "c": 9.11}, "sites": [["Tm", "18f", 0.044, 0.2555, 0.6441], ["Se", "3a", 0, 0, 0], ["O", "18f", 0.0333, 0.2255, 0.4024], ["O", "18f", 0.0433, 0.1799, 0.8911]], "relaxed_in": "r²SCAN", "starting_structure": "a calculated one from the Alexandria database"}, "values": {"electron_mass_mₑ": 1.0, "electron_masses_by_direction_mₑ": {"in the ab plane": 0.9, "along c": 1.3}, "electron_density_of_states_mass_mₑ": 0.96, "effective_density_of_conduction_states_at_300_K_per_cm3": 2.4e+19, "conduction_bottom_at": "Γ", "distance_to_the_next_conduction_band_eV": 3.0, "hole_mass_mₑ": 3.7, "hole_masses_by_direction_mₑ": {"in the ab plane": 2.9, "along c": 8.3}, "hole_density_of_states_mass_mₑ": 10, "effective_density_of_valence_states_at_300_K_per_cm3": 8.5e+20, "valence_top_at": "near k = (0.43, −0.4, 0.24)", "distance_to_the_next_valence_band_eV": 0.0}, "ground_state": {"method": "r²SCAN", "program": "our DFT code", "energy_above_hull_meV_per_atom": 0, "magnetic_order_without_4f_moments": "none"}, "notes_on_the_results": {"on_the_method": {"known_error": "We have no test on bands as narrow as its holes', whose masses depend strongly on the functional, and whose real carriers often hop as small polarons."}}, "run_times": {"this_property": ["Our DFT code, r²SCAN single point with band energies, 5 runs (19 atoms, 54 k-points): from 8 s (bands at 46 k-points) to 35 s (bands at 262 k-points) on 16 vCPUs, summing to 97 s.", "Our DFT code, r²SCAN single point with band energies (19 atoms, 54 k-points, bands at 1 k-point): 20 s on 4 vCPUs (Intel Xeon).", "BoltzTraP2, band interpolation and Boltzmann transport (19 atoms, 6 bands, 564 irreducible k-points): 6 s on 4 vCPUs (Intel Xeon).", "Together these used 28 vCPU-minutes."]}}